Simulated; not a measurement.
{"fragment": "Si", "formula": "Si", "covered_by": "Si*, 16 in the cell, or 13.7 a nm²", "face": "CoSi(100)", "about": "Part of a network of reactions for the thermal atomic layer deposition of CoSi on itself. The slab was cut from the crystal at rev-vdW-DF2's lattice (a = 4.419 Å), and is 7.5 Å thick, with its lowest 50% of atoms held and Co and Si outermost. In rev-vdW-DF2 it had the lowest surface energy, by only 1 to 3%, of 29 endings of 6 low-index faces that aren't polar, each in its smallest cell, at chemical potentials midway between those of the film's equilibria with its two neighbouring solids. In rev-vdW-DF2's tests of this slab with Cl, CO and an adatom, a finer k-mesh than the energies' moved an energy of adsorption by up to 0.008 eV (0.5%), a wider cell (where the site was the same) by 0.005 eV (0.3%), and more held layers by 0.01 eV (0.7%), where the percentages are of those energies' mean size. The clean slab has no moment in rev-vdW-DF2, but r²SCAN+rVV10 has a magnetic state that is 20 meV an atom lower, which isn't used.", "method": "Plane-wave PAW DFT in our DFT code. rev-vdW-DF2 made the structures and vibrations, from starts that learned potentials proposed, and r²SCAN+rVV10, optB88-vdW and RPBE are single points on those structures. optB88-vdW is close kin to rev-vdW-DF2, so their agreement shows little. RPBE has no dispersion, so it binds large fragments too weakly, to the slab and to each other. A star marks what is adsorbed. Energies are electronic, with no zero-point energy unless they say so. PET-MAD ran with D3 dispersion. The slab is Co48Si48, with its lowest 48 atoms held, in a cell of 1.17 nm² by 25 Å, with a dipole correction. Its k-mesh is 2×2 shifted for structures and 3×3 for energies, which are extrapolated from a Gaussian smearing of 0.2 eV. Each energy had a search for lower electronic states. rev-vdW-DF2's also tested for a magnet, and the other methods have spin only where it found one. In a bond or a structure the slab's atoms are marked (s) and the layer's (l), and z is from the slab's highest atom under the layer alone. Atoms count as bonded within 1.22 times the sum of their covalent radii plus 0.1 Å, and hollows of different stacking aren't told apart. Wavenumbers are with the slab held still, so by the reduced mass the stretch of a bond to one of its atoms is too low, by up to about half where that atom is much the lighter. The layer is held still too, so the stretch of a heavy atom's bond to one of its light atoms can be several times too low. The layer serves as the surface. Its atoms stay near their places in the lowest arrangement found in which all touch the slab, and none of the slab's moves by over about 1.8 Å. Each energy is taken against that layer alone. Whatever the equation names is added to the whole layer. Whether such a layer would form, or last at a process's temperature, isn't tested here.", "the_layer_alone_in_rev-vdW-DF2": {"copies_by_their_bonds": {"Si to 1 Co and 1 Si": 6, "Si to 2 Co and 1 Si": 3, "Si to 1 Co": 2, "Si to 2 Co and 2 Si": 2, "Si to 1 Si": 2, "Si to 2 Co and 3 Si": 1}, "contacts_of_bonding_length_between_copies": {"Si–Si": 22}}, "known_errors": ["Against 9 binding energies of H, O and small molecules on Ru, Rh and Ir, derived from measurements, the mean absolute error was 0.33 eV (29% of the mean size) in rev-vdW-DF2, 0.49 (43%) in r²SCAN+rVV10, 0.33 (29%) in optB88-vdW and 0.29 (25%) in RPBE. In rev-vdW-DF2, all of them were too strong. RPBE's error is mostly that of NH₃ and two alkanes, which it binds too weakly or not at all. In rev-vdW-DF2, 7 differences between them of over 0.2 eV (0.61 on average) were 25% off, and 100% had the right sign. So rev-vdW-DF2 missed our pass mark (0.2 eV and 25%, with differences under 50% off and 85% right in sign). Trends between faces are barely tested. No measured case had a halogen, a precursor or a large ligand, or was on Mo or a compound.", "No measured case had B, Si, P, a bare cluster or a C–C scission, and the error in an energy of formation grows with each atom.", "That check is of clean faces. Among spectators only two values were checked, water's binding among O on Ru and CO's barrier to burning among O on Rh (with 0.44 of a layer, against the measured 0.5), and the mean absolute error was 0.18 eV (20% of the mean size) in rev-vdW-DF2, 0.33 (37%) in r²SCAN+rVV10, 0.18 (21%) in optB88-vdW and 0.27 (30%) in RPBE. These are too few for a pass.", "A lower arrangement may exist. A fragment that is no step's reactant has seldom had such a start.", "Of 161 random states and tops on covered faces, a search twice as long from another seed found one lower by over 0.1 eV for 29 (18%), by 1.12 eV at most, and only a higher one for 25. It found one for 1 of the 2 that had none.", "In 14 random cases with no spin in the narrower cells, VASP's r²SCAN+rVV10 gave the saddles' heights over their two ends within 0.008 eV of this program's on average (1.0% of their mean size), and 0.04 eV at worst."], "search": "The learned potential PET-MAD relaxed 32 starts. Another learned potential relaxed the lowest again, with more starts. DFT relaxed 5 of the proposed structures.", "reaction": "SiH4(g) → Si* + 2 H2(g)", "its_energy_eV": {"covered": {"rev-vdW-DF2": 0.03, "r²SCAN+rVV10": 0.27, "optB88-vdW": 0.23, "RPBE": 0.22, "range": "0.24 eV, 128% of their mean size (0.24 eV without RPBE)", "signs": "too near zero to tell"}, "clean": {"rev-vdW-DF2": -0.31, "r²SCAN+rVV10": -0.26, "optB88-vdW": -0.15, "RPBE": -0.05}}, "rise_from_the_clean_face_eV": {"rev-vdW-DF2": 0.34, "r²SCAN+rVV10": 0.53, "optB88-vdW": 0.38, "RPBE": 0.28, "range": "0.25 eV, 65% of their mean size (0.19 eV without RPBE)", "signs": "agree"}, "in_rev-vdW-DF2": {"bonded": "Si to 4 Si", "bonded_on_the_clean_face": "Si to 3 Co and 2 Si", "bonds_to_the_slab_Å": {"Si1–Si(l)": [2.43, 2.5, 2.5, 2.6]}, "bader_charge_e": 0.04, "work_function_eV": {"the_layer_alone": 4.54, "with_it": 4.57}, "wavenumbers_cm-1": "179 240 257", "structure_Å": "Si1 0.00 0.00 3.20; Si(l) -2.07 0.50 1.90; Si(l) 0.56 1.36 1.06; Si(l) 0.66 -1.89 1.83; Si(l) 1.95 1.56 3.01"}, "notes_on_the_results": {"doubts": ["Si* moves an atom of the slab or the layer by 1.38 Å, so it doesn't simply lie on the face as that was cut."]}, "run_times": ["a search for a fragment's layers with the learned potential PET-MAD (120 atoms): 4,148 s on 16 vCPUs (AMD EPYC).", "anneals by molecular dynamics, and relaxations with a learned potential, and not DFT (112 atoms): 157 s on one shared H100.", "relaxations with a learned potential, and not DFT, 2 runs (112 to 113 atoms): 2 to 6 s each on one shared H100.", "rev-vdW-DF2 relaxation of a slab in our DFT code, 10 runs (112 to 113 atoms): 65 to 299 s each on 16 vCPUs (AMD EPYC, Intel Xeon).", "rev-vdW-DF2 single point on a slab in our DFT code, with a search for lower electronic states, 5 runs (112 to 113 atoms): 29 to 812 s each on 16 vCPUs (AMD EPYC, Intel Xeon).", "a search for a fragment's poses with the learned potential PET-MAD (113 atoms): 192 s on 16 vCPUs (Intel Xeon).", "r²SCAN+rVV10 single point on a slab in our DFT code, with a search for lower electronic states, 2 runs (112 to 113 atoms): 573 to 582 s each on 16 vCPUs (Intel Xeon).", "optB88-vdW single point on a slab in our DFT code, with a search for lower electronic states, 2 runs (112 to 113 atoms): 67 to 139 s each on 16 vCPUs (Intel Xeon).", "RPBE single point on a slab in our DFT code, with a search for lower electronic states, 2 runs (112 to 113 atoms): 55 to 133 s each on 16 vCPUs (Intel Xeon).", "rev-vdW-DF2 force constants of an adsorbate by finite differences in our DFT code (113 atoms): 155 s on 16 vCPUs (Intel Xeon)."]}